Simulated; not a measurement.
{"formula": "Hf2AlN", "space_group": "P6_3/mmc", "property": "phonon-limited electrical resistivity", "method": {"name": "Harmonic phonons and their coupling to the electrons by linear response in PBEsol, with spin–orbit coupling, and then the Boltzmann equation, whose result our own script scales to the converged plasma energy", "program": "dft", "known_error": "In our tests on 16 heavy metals it gave 0.6 to 1.3 times the measured resistivities, and typically 0.85 times."}, "notes": ["The mesh of phonons stands for a supercell 13 Å wide. The electrons' smearing of 0.4 eV, with which the phonons were calculated, can hide a weak charge-density wave. For the sums over the Fermi surface, the phonons and their coupling were interpolated onto a much denser mesh.", "The resistivity that is given without an axis is the inverse of the conductivity's mean over directions, the mean free path is a mean too, and the plasma energy a root mean square.", "In our tests on 19 superconductors, which were without spin–orbit coupling, λ in PBEsol missed the value inferred from experiment by a factor of 1.4 on average.", "It's in PBEsol since we don't run r²SCAN's linear response with spin–orbit coupling."], "caution": "Some of these results are doubtful; see the notes after them.", "values": {"resistivity_300K_microohm_cm": 20, "resistivity_by_axis_300K_microohm_cm": {"a": 18, "c": 25}, "resistivity_rise_300K_percent_per_K": 0.4, "resistivity_77K_microohm_cm": 2.4, "resistivity_of_8nm_wire_along_best_of_three_axes_300K_microohm_cm": 33, "current_weighted_mean_free_path_300K_nm": 8.7, "drude_lifetime_300K_fs": 15, "electronic_thermal_conductivity_by_wiedemann_franz_300K_W_per_m_K": 37, "plasma_energy_eV": 4.1, "plasma_energy_by_axis_eV": {"a": 4.3, "c": 3.6}, "root_mean_square_fermi_speed_1e6_m_per_s": 0.54, "states_of_both_spins_at_fermi_level_per_eV_per_atom": 0.34, "electron_phonon_coupling_lambda": 0.3, "transport_electron_phonon_coupling": 0.31, "phonon_energy_below_which_half_of_the_transport_coupling_lies_meV": 21, "phonon_energy_below_which_half_of_the_resistivity_at_77K_lies_meV": 17}, "structure": {"cell": {"a": 3.184, "c": 14.238}, "sites": [["Hf", "4f", "1/3", "2/3", 0.5897], ["Al", "2c", "1/3", "2/3", 0.25], ["N", "2a", 0, 0, 0]], "relaxed_in": "r²SCAN", "starting_structure": "a calculated one from the Alexandria database"}, "ground_state": {"method": "r²SCAN", "program": "dft", "energy_above_hull_meV_per_atom": 34, "magnetic_order": "none"}, "notes_on_the_results": {"notes": ["The values aren't for the structure given, but for the one to which it relaxes again in PBEsol without spin–orbit coupling, where its volume is 1.4% smaller.", "In μΩ cm, the resistivity is 1207 times the transport coupling, λ_tr, over the square of the plasma energy in eV, times 0.89 for how fully 300 K excites the phonons, and times 0.98 for the rest: the current favours the states that scatter least, and the bands change within kT of the Fermi level. The rise with temperature and the value at 77 K are by Ziman's formula, which at 77 K lay 10 to 80% above the full Boltzmann equation in our tests.", "The wire is a square one along a, the best of three directions at right angles, whose walls scatter every electron diffusely. Wires in other directions may differ: in our two tests on cubic metals, they gave up to 7% more in NiAl, and about twice as much in ReO₃.", "The mean free path isn't scaled to the converged plasma energy, and its convergence with the mesh for the Fermi surface wasn't checked. With an eighth of the points on the mesh for the Fermi surface, the resistivity comes out within 1%, and the wire's differs by under 1%. The full mesh's density of states is within 3% of the converged one. The phonons' own mesh wasn't refined. At q = (0, 0, 0.5) and q = (0.5, 0, 0.5) in the reciprocal axes of the cell that is given, where a distortion would double the primitive cell, the phonons are merely interpolated, so an instability there could be missed."]}, "run_times": {"this_property": ["PBEsol single point, 2 runs (8 atoms): 4 s (98 k-points) and 7 s (1,024 k-points) on 4 vCPUs.", "PBEsol relaxation (8 atoms, 432 k-points, 5 steps): 12 s on 4 vCPUs (Intel Xeon 6975P-C).", "PBEsol+SOC DFPT electron–phonon coupling with its ground state, Boltzmann resistivity and Eliashberg equations (8 atoms, 432 k-points, 16-point q-mesh, 8,192-point fine k- and q-mesh): 37 min on 60 vCPUs (Intel Xeon).", "Together these used 37 vCPU-hours."]}}